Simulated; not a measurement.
{"formula": "Sr2LaRhO6", "space_group": "P2_1/c", "property": "electronic permittivity and Born charges", "method": {"name": "HSE06 perturbation theory, with the ions held, on the structure from r²SCAN, in its magnetic order", "program": "dft", "known_error": "In our tests of HSE06 on 15 magnetic insulators, beside four in which it gave no value or didn't finish, the electronic permittivity was typically 6% from the measured one, and no crystal's mean error was much over 10%, except in two compounds of Eu, whose values were 20 and 51% too high, but no tested crystal had a moment on a 4d or 5d metal."}, "notes": ["HSE06, or a U, can also open a gap in a crystal that is really a metal, and an insulator's response then doesn't apply to it.", "The indices and the reflectance, at normal incidence, hold well below the gap and above the vibrations, and the polarisability is by Clausius and Mossotti's relation. A single permittivity is a mean over directions, and the single index and the reflectance follow from the mean electronic permittivity. The principal indices are listed lowest first, and the birefringence is their spread.", "Tensors have x along a and y in the plane of a and b, and a Born tensor is that of the atom at its site's listed position, with a row for each direction of the field. An element's sites are numbered in the structure's order.", "The structure's stability wasn't tested in HSE06.", "The remaining notes are on the crystal's structure and ground state.", "Without a U, r²SCAN can turn an insulating oxide or halide with moments into a metal.", "r²SCAN can give a metal moments that are too large, or that the real one lacks, and can choose the wrong order."], "caution": "Some of these results are doubtful; see the notes after them.", "structure": {"cell": {"a": 5.871, "b": 5.978, "c": 10.086, "beta": 124.35}, "sites": [["Sr", "4e", 0.2674, 0.0465, 0.7521], ["La", "2a", 0, 0, 0], ["Rh", "2d", 0.5, 0, 0.5], ["O", "4e", 0.1845, 0.0287, 0.2765], ["O", "4e", 0.2812, 0.6898, 0.0471], ["O", "4e", 0.3694, 0.2314, 0.0531]], "relaxed_in": "r²SCAN", "starting_structure": "a calculated one from the Alexandria database"}, "values": {"electronic_permittivity": 5.76, "refractive_index": 2.4, "principal_refractive_indices": [2.368, 2.404, 2.425], "birefringence": 0.057, "reflectance_below_the_gap": 0.169, "electronic_polarisability_Å3_per_formula_unit": 21.4, "electronic_permittivity_tensor": [[5.66, 0, -0.1], [0, 5.78, 0], [-0.1, 0, 5.83]], "born_charges_e": [{"site": "Sr", "mean": 2.51, "tensor": [[2.51, -0.15, -0.17], [-0.18, 2.53, 0.1], [0.08, 0.28, 2.49]]}, {"site": "La", "mean": 5.55, "tensor": [[5.5, -0.66, 1.04], [0.4, 5.6, 0.01], [-0.76, 0.39, 5.54]]}, {"site": "Rh", "mean": 6.31, "tensor": [[6.08, -0.2, -0.17], [0.24, 5.97, -0.29], [0.42, -0.15, 6.88]]}, {"site": "O1", "mean": -2.92, "tensor": [[-1.91, 0, -0.57], [-0.12, -1.67, 0.26], [-0.44, 0.2, -5.18]]}, {"site": "O2", "mean": -2.78, "tensor": [[-3.5, 1.78, 0.16], [1.72, -3.06, -0.19], [0.29, -0.26, -1.79]]}, {"site": "O3", "mean": -2.74, "tensor": [[-2.89, -1.65, 0.15], [-1.75, -3.6, 0.41], [0.24, 0.53, -1.73]]}]}, "ground_state": {"method": "r²SCAN", "program": "dft", "energy_above_hull_meV_per_atom": 47, "magnetic_order": "ferromagnetic"}, "notes_on_the_results": {"notes": ["The crystal has no gap in r²SCAN, and a separate run found one of 1.14 eV in HSE06.", "Where the gap without exact exchange is narrow or closed, as it is here, HSE06's electronic permittivity can be far off.", "The remaining notes are on the crystal's structure and ground state.", "The ground state leaves out spin–orbit coupling, which is strong on Rh, and can change or remove the moments, and with them the order and any gap."]}, "run_times": {"this_property": ["HSE06 single point (20 atoms, 36 k-points, spin-polarised): 2.3 min on 16 vCPUs (Intel Xeon).", "HSE06 DFPT permittivity and Born charges with their ground state (20 atoms, 36 k-points, further k-points of its own for the field's response, spin-polarised): 17 min on 32 vCPUs (Intel Xeon).", "Together these used 9.8 vCPU-hours."]}}